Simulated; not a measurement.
{"formula": "K2TiSi3O9", "space_group": "P6_3/m", "property": "electric field gradients and quadrupole couplings", "method": {"name": "r²SCAN", "program": "dft", "known_error": "In our tests on 74 crystals, 83 quadrupole couplings of various elements lay typically 10% from the measured ones, and within 25% four times in five, though small ones can be far off."}, "notes": ["The gradients are for atoms at rest. Vzz is the tensor's principal value of largest size. A coupling is the size of eQVzz/h, for the isotope's tabulated quadrupole moment Q (Stone, IAEA, INDC(NDS)-0833, 2021). A site's number counts its element's sites in the structure's order.", "The remaining notes are on the crystal's structure and ground state.", "In a wide-gap oxide of Ti, V, Nb, Ta, Mo or W, the gap in r²SCAN is typically 0 to 15% below the measured edge of absorption, by our tests."], "caution": "Some of these results are doubtful; see the notes after them.", "values": {"sites": {"K": {"Vzz_1e21_V_per_m2": 2.99, "asymmetry": 0.0, "isotope": "39K", "quadrupole_coupling_size_MHz": 4.35, "highest_NQR_line_MHz": 2.18}, "Ti": {"Vzz_1e21_V_per_m2": -0.91, "asymmetry": 0.0, "Vzz_axis": "along c", "isotope": "49Ti", "quadrupole_coupling_size_MHz": 5.41, "highest_NQR_line_MHz": 1.16}, "Si": {"Vzz_1e21_V_per_m2": 3.36, "asymmetry": 0.92}, "O1": {"Vzz_1e21_V_per_m2": 7.62, "asymmetry": 0.37, "isotope": "17O", "quadrupole_coupling_size_MHz": 4.72, "highest_NQR_line_MHz": 1.38}, "O2": {"Vzz_1e21_V_per_m2": 5.31, "asymmetry": 0.16, "isotope": "17O", "quadrupole_coupling_size_MHz": 3.29, "highest_NQR_line_MHz": 0.981}}}, "structure": {"cell": {"a": 6.772, "c": 9.965}, "sites": [["K", "4f", "1/3", "2/3", 0.0552], ["Ti", "2b", 0, 0, 0], ["Si", "6h", 0.3765, 0.126, 0.25], ["O", "6h", 0.4857, 0.4042, 0.25], ["O", "12i", 0.017, 0.7729, 0.6126]], "relaxed_in": "r²SCAN", "starting_structure": "a measured one from the Crystallography Open Database"}, "ground_state": {"method": "r²SCAN", "program": "dft", "energy_above_hull_meV_per_atom": 0, "magnetic_order": "none"}, "notes_on_the_results": {"notes": ["Where the asymmetry is near 1, Vzz's sign and axis say little."]}, "run_times": {"this_property": ["r²SCAN single point with electric field gradients (30 atoms, 144 k-points): 6 s on 16 vCPUs (AMD EPYC)."]}}